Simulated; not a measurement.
{"what": "The passage of one Ni atom through monolayer 1H-WS₂ with two neighbouring empty S columns.", "series": ["Metals through monolayer 1H-WS₂ with two neighbouring empty S columns (the metal changes)", "Ni through openings in monolayer 1H-WS₂ (the opening changes)"], "method": "Plane-wave PAW DFT in our DFT code, with a smooth cutoff about 480 eV, Gaussian smearing of 0.01 eV, a dipole correction and a search for lower electronic states at each minimum and top. Structures, and every value that names no other method, are from r²SCAN+rVV10 on Γ alone, at its own lattice constant. The values of HSE06+rVV10, rev-vdW-DF2, RPBE are single points at those structures, and not their own minima or saddles. HSE06's rVV10 has our DFT code's own fitted damping. RPBE has no dispersion. Each value under energies includes the change that r²SCAN+rVV10 gave on a Γ-centred 3×3 k-mesh. The periodic cell is neutral, with one guest, and the sheet free-standing, with no substrate, metal film or field. Energies are static, with no zero-point or thermal terms, and with collinear spin and no spin–orbit coupling.", "search": "The learned potential PET-MAD-S 1.6 proposed the structures: it dropped the atom on up to ten spots of each face (or of one, where they're alike) and put it at 16 random places in the sheet, all within 3.0 Å of the defect's middle, and relaxed 14 ways through, of which 1 had its minima relaxed in DFT. The minima and tops given here were then relaxed in r²SCAN+rVV10, with every atom free and the cell fixed, the tops by a climbing elastic band. The atom was also dropped into the widest channel in r²SCAN+rVV10 itself. The path is the lowest over all those hops, which may be joined through copies by symmetry. Hops that looked far lower than the highest weren't climbed. No path was tried on which the atom stays behind in place of one of the sheet's, so a lower route may exist.", "lab_check": "The barriers are unchecked, as we found no measured one for a metal's passage through a known opening. Against related measurements, mostly on supported sheets or bulk crystals, r²SCAN+rVV10 missed two of our marks. Taking a top under the free atom's energy plus 0.3 eV as passable, it gave 4 of 5 reported outcomes (3 of them inferred with DFT's help), but not the only one that was blocked, Au at bilayer silica. For K on graphene it gave a binding 46% (0.46 eV) stronger, and a height just over 7% lower, than those on graphite, against marks of 25% and 7%. It met our marks on 6 bond lengths in graphene's holes (1.2% off on average; 4 are EXAFS fits of N-doped carbon powders) and on adatoms' sites and magnetism (5 of 6 right, but not Co's site).", "known_errors": "The search can miss a lower path or minimum. A second one, with other random starts and twice the effort, moved 5 of 58 random cases' barriers by over 0.1 eV: one down by 0.4 eV (53%), and four up by 8 to 14%. Another learned potential led DFT to a barrier over 0.1 eV lower in 2 of 27 (by 4 to 5%), and to such a deeper minimum in 1 of 28 (by 7% of its binding). Cells about twice as large moved 10 barriers by 0.05 eV on average (1.5% of their mean, but 45% of the smallest), and their binding energies by up to 7%, though the cases that depend most on the k-mesh weren't among them. In 4 cases VASP, on the same structures, differed by up to 0.02 eV in the barrier (at most 8%) and up to 0.13 eV in the binding energy (29% of that one).", "definitions": "A minimum counts if the guest has pulled none of the sheet's atoms from its place and lies within 3.8 Å of the defect's axis, or else only where no other was found. A landing is the lowest such one that an atom dropped from that side relaxed into, which can lie within the sheet, or at which the proposed paths stopped at over 2.1 Å from the middle on that side, if the way from there has the same top. A barrier is the path's top over that landing, so it leaves out the energy to get away again afterwards. The binding energy is the free atom's and the empty sheet's, less that of the deepest minimum that counts, which needn't lie on the path. A height is over the sheet's middle plane, as that lies about the atom. The solid metal is fcc Ni.", "empty_sheet": {"cell": "W27S50", "unstrained_lattice_constant_A": 3.17, "faces_are_alike": true, "widest_straight_channel_radius_to_the_nuclei_A": 1.65, "cell_moment_muB": {"r²SCAN+rVV10": 0.0, "HSE06+rVV10": 0.0, "rev-vdW-DF2": 0.0, "RPBE": 0.0}, "highest_filled_and_lowest_empty_level_from_the_upper_vacuum_eV": {"r²SCAN+rVV10": [-5.85, -5.03], "HSE06+rVV10": [-6.12, -4.89]}, "about": "This is the lowest form that was found from starts near the plain cut. One whose atoms have hopped to other sites could be lower.", "largest_move_as_the_opening_relaxed_A": 0.28}, "free_atom_moment_muB": {"r²SCAN+rVV10": 2.0, "HSE06+rVV10": 2.0, "rev-vdW-DF2": 2.0, "RPBE": 2.0}, "energies": {"barrier_from_above_eV": {"r²SCAN+rVV10": 1.87, "HSE06+rVV10": 2.22, "rev-vdW-DF2": 1.91, "RPBE": 2.29}, "binding_energy_eV": {"r²SCAN+rVV10": 4.17, "HSE06+rVV10": 3.45, "rev-vdW-DF2": 4.36, "RPBE": 3.55}, "top_over_the_free_atom_eV": {"r²SCAN+rVV10": -2.3, "HSE06+rVV10": -1.23, "rev-vdW-DF2": -2.45, "RPBE": -1.26}, "deepest_minimum_over_the_solid_metal_eV": {"r²SCAN+rVV10": 0.67}, "top_over_the_solid_metal_eV": {"r²SCAN+rVV10": 2.55}, "deepest_minimum_over_an_adatom_on_the_perfect_sheet_eV": {"r²SCAN+rVV10": -1.18, "HSE06+rVV10": -1.36, "rev-vdW-DF2": -1.19, "RPBE": -1.18}, "top_over_an_adatom_on_the_perfect_sheet_eV": {"r²SCAN+rVV10": 0.69, "HSE06+rVV10": 0.86, "rev-vdW-DF2": 0.71, "RPBE": 1.11}}, "agreement": {"barrier_from_above": "The 4 functionals span 0.42 eV (22% of r²SCAN+rVV10's value), and agree on the sign.", "binding_energy": "The 4 functionals span 0.91 eV (22% of r²SCAN+rVV10's value), and agree on the sign.", "top_over_the_free_atom": "The 4 functionals span 1.22 eV (53% of r²SCAN+rVV10's value), and agree on the sign."}, "rates": {"about": "log₁₀ of the passages a second of an atom at the upper landing, by Arrhenius's law with an assumed, and not calculated, attempt frequency of 10¹³ per second. It leaves out getting away on the far side, and the atom's leaving by easier ways.", "at_100_C": {"r²SCAN+rVV10": -12.3, "HSE06+rVV10": -17.0, "rev-vdW-DF2": -12.8, "RPBE": -17.9, "spread_in_decades": 5.7}, "at_400_C": {"r²SCAN+rVV10": -1.0, "HSE06+rVV10": -3.6, "rev-vdW-DF2": -1.3, "RPBE": -4.1, "spread_in_decades": 3.1}}, "landing_from_above": {"height_A": 1.76, "nearest_neighbours_A": {"W": [2.39, 2.51, 2.52]}, "guest_hirshfeld_moment_muB": 0.0, "guest_bader_charge_e": -0.03, "largest_move_of_a_sheet_atom_A": 0.1, "cell_moment_muB": {"r²SCAN+rVV10": 0.0, "HSE06+rVV10": 0.0, "rev-vdW-DF2": 0.0, "RPBE": 0.0}, "highest_filled_and_lowest_empty_level_from_the_upper_vacuum_eV": {"r²SCAN+rVV10": [-5.62, -4.79], "HSE06+rVV10": [-5.98, -4.65]}}, "top_of_the_path": {"height_A": 0.1, "nearest_neighbours_A": {"W": [2.18, 2.22, 2.23]}, "guest_hirshfeld_moment_muB": 0.06, "guest_bader_charge_e": -0.54, "sheet_bonds_opened": ["W–W from 2.84 to 3.82 Å"], "largest_move_of_a_sheet_atom_A": 0.84, "cell_moment_muB": {"r²SCAN+rVV10": 0.0, "HSE06+rVV10": 2.0, "rev-vdW-DF2": 0.0, "RPBE": 0.0}, "about_the_moments": "On the finer k-mesh r²SCAN+rVV10 gives the cell 2.0 μB, so these moments, and the splitting of any levels, come partly from the coarser one.", "highest_filled_and_lowest_empty_level_from_the_upper_vacuum_eV": {"r²SCAN+rVV10": [-5.68, -5.43], "HSE06+rVV10": [-5.97, -5.39]}, "energy_of_bending_the_sheet_alone_eV": 2.83}, "path": {"about": "From above to below, in r²SCAN+rVV10, without the finer mesh. Energies count from the landing from above, and the images' include the smearing's entropy.", "steps": [{"minimum_eV": 0.0, "height_A": 1.76, "nearest_neighbours_A": {"W": [2.39, 2.51, 2.52]}}, {"hop": "climbed", "top_eV": 1.81, "images_height_A": [1.76, 1.48, 0.83, 0.1, -0.09, -1.0, -1.48, -1.76], "images_eV": [0.0, 0.43, 1.12, 1.81, 1.81, 0.94, 0.44, 0.0], "images_cell_moment_muB": [0.0, 0.0, 0.0, 0.0, 0.0, 2.0, 0.0, 0.0]}, {"minimum_eV": 0.0, "height_A": -1.76, "nearest_neighbours_A": {"W": [2.39, 2.51, 2.52]}}], "crosses_this_far_from_the_axis_A": 1.3}, "structures": {"about": "Cartesian positions in Å, from r²SCAN+rVV10, of the guest and of 24 of the sheet's atoms about its way.", "cell": [[14.265, 8.236, 0.0], [-14.265, 8.236, 0.0], [0.0, 0.0, 17.0]], "empty": ["W 2.15 -0.56 0.00", "S 3.81 -1.35 1.55", "S 3.81 -1.35 -1.55", "S -3.83 1.38 1.56", "S -3.83 1.38 -1.56", "W -0.69 -0.40 0.00", "W -2.21 2.18 0.00", "S -2.34 4.01 1.55", "S -2.34 4.01 -1.55", "W 0.59 2.14 0.00", "S 2.17 1.25 1.56", "S 2.17 1.25 -1.56", "W -0.79 4.97 0.00", "S 0.74 3.97 1.55", "S 0.74 3.97 -1.55", "W 3.87 2.24 0.00", "W -2.27 -3.11 0.00", "S -0.72 -4.00 1.56", "S -0.72 -4.00 -1.56", "W 0.79 -3.00 0.00", "S 2.30 -4.03 -1.55", "W -3.83 -0.41 0.00", "S -2.14 -1.23 1.59", "S -2.14 -1.23 -1.59"], "landing_from_above": ["Ni -0.85 1.12 1.76", "W 2.17 -0.57 0.01", "S 3.83 -1.36 1.56", "S 3.82 -1.35 -1.55", "S -3.86 1.38 1.57", "S -3.86 1.38 -1.57", "W -0.63 -0.48 -0.01", "W -2.27 2.21 0.00", "S -2.36 4.04 1.56", "S -2.34 4.05 -1.56", "W 0.64 2.16 0.02", "S 2.21 1.26 1.57", "S 2.19 1.24 -1.55", "W -0.79 4.98 0.01", "S 0.75 4.00 1.57", "S 0.74 3.99 -1.55", "W 3.88 2.24 0.00", "W -2.28 -3.12 0.00", "S -0.72 -4.01 1.56", "S -0.72 -4.01 -1.56", "W 0.80 -3.01 -0.01", "S 2.31 -4.04 -1.56", "W -3.84 -0.42 0.00", "S -2.15 -1.25 1.59", "S -2.17 -1.25 -1.59"], "top_of_the_path": ["Ni -0.84 0.95 0.08", "W 2.16 -0.44 0.03", "S 3.78 -1.34 1.56", "S 3.76 -1.33 -1.53", "S -3.87 1.38 1.56", "S -3.87 1.41 -1.57", "W -0.44 -1.18 -0.17", "W -2.44 2.50 0.02", "S -2.39 4.19 1.63", "S -2.38 4.19 -1.60", "W 0.82 2.42 0.03", "S 2.31 1.38 1.58", "S 2.29 1.36 -1.53", "W -0.80 5.05 0.02", "S 0.79 4.15 1.62", "S 0.78 4.13 -1.57", "W 3.94 2.32 0.02", "W -2.38 -3.30 -0.04", "S -0.79 -4.18 1.57", "S -0.78 -4.21 -1.62", "W 0.74 -3.32 -0.02", "S 2.36 -4.12 -1.59", "W -3.77 -0.43 -0.03", "S -2.09 -1.43 1.50", "S -2.23 -1.47 -1.68"]}, "run_times": ["relaxation with r²SCAN+rVV10 in our DFT code (3 atoms): 5 s on 8 vCPUs (AMD EPYC).", "starting structures, relaxed by the learned potential PET-MAD-S 1.6 (77 atoms): 58 s on 4 vCPUs (AMD EPYC).", "r²SCAN+rVV10 relaxations in our DFT code, with searches for lower electronic states, 22 runs (77 to 78 atoms): 67 to 720 s each on 16 vCPUs (AMD EPYC, Intel Xeon).", "a search for resting places and paths, by the learned potential PET-MAD-S 1.6 (78 atoms): 1,496 s on 8 vCPUs (AMD EPYC).", "r²SCAN+rVV10 climbing elastic band in our DFT code, with a search for lower electronic states at its top, 2 runs (78 atoms): 841 to 6,654 s each on 16 vCPUs (AMD EPYC).", "single points in our DFT code, with searches for lower electronic states, by r²SCAN+rVV10, rev-vdW-DF2, RPBE, 4 runs (1 to 78 atoms): 107 to 1,408 s each on 16 vCPUs (AMD EPYC, Intel Xeon).", "HSE06+rVV10 single point in our DFT code, started from r²SCAN+rVV10's, with searches for lower electronic states, 4 runs (1 to 78 atoms): 30 to 68 s each on one H200.", "single points in our DFT code, with searches for lower electronic states, by r²SCAN+rVV10 (77 atoms): 751 s on 16 vCPUs (AMD EPYC).", "r²SCAN+rVV10 relaxation of the solid metal in our DFT code (1 atoms): 8 s on 8 vCPUs (AMD EPYC)."]}